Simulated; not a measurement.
{"formula": "Mg2ZrZn", "space_group": "Pmma", "property": "plasma frequency and Fermi velocity", "method": {"name": "r²SCAN", "program": "The DFT code and BoltzTraP2 26.3.1", "known_error": "In our tests on 28 metals, its plasma frequencies missed the measured ones by 13% in the median and were mostly too high, most of all in the magnets Fe and FeSn, at 1.7 and 2.6 times the measured."}, "notes": ["BoltzTraP2 interpolated the bands from 790 irreducible k-points. The sums over the Fermi surface are at 300 K, without spin–orbit coupling. The plasma frequency is Drude's, unscreened. All electrons are taken to have one mean free path λ, which isn't calculated. Correlations that make electrons heavier are left out.", "These are the figures of the magnetic order that is given, and can change much with that order."], "caution": "The crystal's structure or ground state is in some doubt; see the notes after the results.", "values": {"plasma_frequency_eV": 2.57, "rms_fermi_velocity_1e5_m_per_s": 3.55, "resistivity_times_mean_free_path_1e-16_ohm_m2": 28.2, "lowest_plasma_frequency_eV": 2.46, "highest_plasma_frequency_eV": 2.71, "resistivity_times_mean_free_path_along_best_axis_1e-16_ohm_m2": 25.9, "resistivity_times_mean_free_path_along_worst_axis_1e-16_ohm_m2": 30.8}, "structure": {"cell": {"a": 4.779, "b": 3.369, "c": 9.895}, "sites": [["Mg", "2e", 0.25, 0, 0.1394], ["Mg", "2f", 0.25, 0.5, 0.8717], ["Zr", "2e", 0.25, 0, 0.6067], ["Zn", "2f", 0.25, 0.5, 0.359]], "relaxed_in": "r²SCAN", "starting_structure": "a calculated one from the Alexandria database"}, "ground_state": {"method": "r²SCAN", "program": "dft", "energy_above_hull_meV_per_atom": 71, "magnetic_order": "antiferromagnetic", "kind_of_order_is_decided_in_this_method": false}, "notes_on_the_results": {"notes": ["The plasma frequency is 2.71 eV along b, 2.52 along a and 2.46 along c, with a root mean square of 2.57. On their own k-mesh, these sums have 0.40 states per eV and atom at the Fermi level.", "The resistivity times λ is 25.9 × 10⁻¹⁶ Ω m² along b, 28.4 along a and 30.8 along c, with a harmonic mean of 28.2.", "The remaining notes are on the crystal's structure and ground state.", "The magnetic order is undecided, since the lowest states are too close to rank with confidence. DFT often gives a metal weak moments that the real one lacks, so this one's may not be real."]}, "run_times": {"this_property": ["r²SCAN single point with band energies, 7 runs (16 atoms, 288 k-points, spin-polarised): from 34 s (bands at 54 k-points) to 1.9 min (bands at 790 k-points) on 16 vCPUs (Intel Xeon), summing to 8.0 min.", "BoltzTraP2, band interpolation and Boltzmann transport, 4 runs (16 atoms): from 3 s (16 bands, 54 irreducible k-points) to 7 s (18 bands, 790 irreducible k-points) on 4 vCPUs (AMD EPYC), summing to 18 s.", "Together these used 2.2 vCPU-hours."]}}